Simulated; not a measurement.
{"formula": "Y3Rh3Si2", "space_group": "Pnma", "property": "electric field gradients and quadrupole couplings", "method": {"name": "r²SCAN", "program": "dft", "known_error": "In our tests on 74 crystals, 83 quadrupole couplings of various elements lay typically 10% from the measured ones, and within 25% four times in five, though small ones can be far off."}, "notes": ["The gradients are for atoms at rest. Vzz is the tensor's principal value of largest size. A site's number counts its element's sites in the structure's order."], "caution": "Some of these results are doubtful; see the notes after them.", "structure": {"cell": {"a": 7.544, "b": 14.699, "c": 5.539}, "sites": [["Y", "4c", 0.168, 0.25, 0.1099], ["Y", "8d", 0.0272, 0.1072, 0.636], ["Rh", "4c", 0.3205, 0.25, 0.5877], ["Rh", "8d", 0.1661, 0.0379, 0.1006], ["Si", "8d", 0.1248, 0.6018, 0.8713]], "relaxed_in": "r²SCAN", "starting_structure": "a calculated one from the Alexandria database"}, "values": {"sites": {"Y1": {"Vzz_1e21_V_per_m2": 6.53, "asymmetry": 0.38}, "Y2": {"Vzz_1e21_V_per_m2": 4.75, "asymmetry": 0.69}, "Rh1": {"Vzz_1e21_V_per_m2": -13.0, "asymmetry": 0.78, "Vzz_axis": "along b"}, "Rh2": {"Vzz_1e21_V_per_m2": 6.28, "asymmetry": 0.92, "Vzz_axis": "at 84° to its shortest bond (to Si)"}, "Si": {"Vzz_1e21_V_per_m2": 1.65, "asymmetry": 0.93}}}, "ground_state": {"method": "r²SCAN", "program": "dft", "energy_above_hull_meV_per_atom": 0, "magnetic_order": "none"}, "notes_on_the_results": {"notes": ["By Löwdin's projections, Rh1's d orbitals hold 8.46 electrons, and dxy + dx²−y² − (dxz + dyz)/2 − dz² is +0.09, with z along the axis of Vzz; Rh2's d orbitals hold 8.44 electrons, and dxy + dx²−y² − (dxz + dyz)/2 − dz² is −0.20, with z along the axis of Vzz. These counts move charge from anions to cations, so they compare only between sites with like neighbours, and to about 0.03 electron. A positive imbalance makes Vzz more positive, but uneven p orbitals, which aren't counted, often outweigh it.", "At Y1, Y2 and Si, a coarser mesh of k-points may change the gradient by up to a quarter, or by 0.04 × 10²¹ V/m² where it is small.", "Where the asymmetry is near 1, Vzz's sign and axis say little."]}, "run_times": {"this_property": ["r²SCAN single point with electric field gradients, 2 runs (32 atoms): 10 s (80 k-points) and 40 s (180 k-points) on 16 vCPUs.", "r²SCAN single point (32 atoms, 168 k-points): 64 s on 16 vCPUs (Intel Xeon).", "Together these used 30 vCPU-minutes."]}}